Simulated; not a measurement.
{"formula": "Gd2PuO6", "space_group": "Immm", "property": "Mössbauer parameters", "of": {"nucleus": "155Gd"}, "method": {"name": "r²SCAN", "program": "dft", "known_error": "In our tests its isomer shifts missed 17 measured ones by 0.02 mm/s on average, of a range of 0.7."}, "notes": ["The parameters are for atoms at rest. Velocities are for the γ ray of 86.5 keV. They are calculated without the U, on the structure and in the magnetic order that r²SCAN+U gave. The coupling is eQVzz, for the ground level's tabulated quadrupole moment Q of +1270 mb (Stone, IAEA, INDC(NDS)-0833, 2021).", "The isomer shift is against a source in SmPd₃, from the density at the nucleus by a straight line that is fitted to the measured shifts of 17 sites. Thirteen of those sites are in closely related silicides, and none is in an oxide. In our tests on three metals, Vzz was 0.4 to 1.6 times the measured one.", "Spin–orbit coupling is left out, which can move the gradients at and beside Gd and Pu. In our tests it moved some heavy elements' by next to nothing, and Bi's in Bi₂Se₃ by over half.", "The gradients are those of the magnetic state, whose order, uneven filling of the orbitals or slight distortion can give a site a gradient or an asymmetry that the structure's symmetry forbids.", "The remaining notes are on the crystal's structure and ground state.", "The ground state's two gaps alone don't show whether spin–orbit coupling has inverted the bands.", "With spin–orbit coupling a gap in r²SCAN+U is usually too narrow, unless the bands are inverted, so it needn't be nearer the real one than the gap without.", "r²SCAN+U can choose the wrong magnetic order, or give one to a crystal that really has none."], "caution": "The crystal's structure or ground state is in some doubt; see the notes after the results.", "values": {"sites": {"Gd": {"isomer_shift_mm_per_s": 0.55, "quadrupole_coupling_mm_per_s": 2.38, "Vzz_1e21_V_per_m2": 5.4, "asymmetry": 0.4, "Vzz_axis": "along a"}}}, "structure": {"cell": {"a": 3.896, "b": 5.386, "c": 11.05}, "sites": [["Gd", "4i", 0, 0, 0.3366], ["Pu", "2a", 0, 0, 0], ["O", "4h", 0, 0.271, 0.5], ["O", "8l", 0, 0.2402, 0.154]], "relaxed_in": "r²SCAN+U (U = 1 eV on Pu)", "starting_structure": "a calculated one, made by putting other elements into a structure from the Materials Project or the Crystallography Open Database and relaxing it with the learned potential PET-OMat"}, "ground_state": {"method": "r²SCAN+U", "program": "dft", "energy_above_hull_meV_per_atom": 52, "magnetic_order": "ferromagnetic"}, "notes_on_the_results": {"notes": ["No hyperfine field is given, since in our tests at Eu and Gd its contact part was 3 to 8 times the whole measured field.", "The remaining notes are on the crystal's structure and ground state.", "Another structure of this formula, one built by analogy with a form of Ce₂ThO₆, in space group P-3m1, lies 21 meV per atom below the crystal.", "The ground state's moments on plutonium are the spins alone, without the orbital moments that spin–orbit coupling brings. The real moments on plutonium, and their order, may be quite different, or they may vanish.", "The gap depends on the magnetic order: on the k-points of the final runs in r²SCAN+U, an order with opposed spins at +2.8 meV per Gd or Pu atom has a gap about 0.5 eV wider than the given order's.", "The electrons with a U may settle in several states, and this is the lowest that a search found in this cell."]}, "run_times": {"this_property": ["r²SCAN single point, 2 runs (9 atoms, spin-polarised): 33 s (72 k-points) and 1.7 min (320 k-points) on 4 vCPUs (Intel Xeon).", "r²SCAN single point with electric field gradients (9 atoms, 320 k-points, spin-polarised): 50 s on 4 vCPUs (AMD EPYC).", "Together these used 12 vCPU-minutes."]}}